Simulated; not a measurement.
{"formula": "Fe3Rh2Ir6", "space_group": "P-1", "property": "relaxed structure and formation energy", "method": {"name": "r²SCAN", "program": "dft", "known_error": "On magnetic metals in our tests, it missed measured formation enthalpies by 0.08 eV per atom and volumes by 2% on average. Its competing phases and elements may have used any of our builds. Put on one zero, their energies agreed within 0.13 meV per atom in nine of ten, but about one magnetic run in fifty ended in another state."}, "notes": ["A learned potential took the relaxation's first steps, and DFT finished it. No distortion of lower symmetry was looked for, except any that an order of spins or orbitals brings, so the crystal may be unstable against one.", "The values with spin–orbit coupling rest on a further run, with no atom moved and the spins started along c. All the others leave it out.", "The hull is built from a list of measured and predicted phases of these elements, in the same method. Most of those were relaxed by a learned potential and then loosely by DFT, which in a few left the potential's cell as it was.", "In our tests the cohesive energies of 22 transition metals missed by 0.4 eV per atom on average, and a compound carries its elements' errors in proportion.", "The states at the Fermi level are averaged over about 0.1 eV.", "A label such as Fe1 counts that element's sites, in the structure's order.", "The formation energy is relative to ferromagnetic bcc Fe, fcc Rh and fcc Ir.", "Our list of phases has no other structure of this formula, so none was compared.", "r²SCAN puts the magnetic metals Cr, Fe and Co too low in energy beside many of their compounds, so one that has been made can seem unstable, most of all where that element is among its competing phases. In our tests, the formation energies of CoSb, Co₂P, Zr₂Co, HfCo₂, FeGe, FeSi and Cr₃Si lay about 0.1 to 0.2 eV per atom above measured ones, but those of Pt's alloys with Cr or Fe (CrPt₃, FePt, FePt₃ and Fe₃Pt) lay about as far below.", "r²SCAN can give a metal moments that are too large, or that the real one lacks, and can choose the wrong order."], "structure": {"cell": {"a": 4.623, "b": 6.046, "c": 6.011, "alpha": 107.57, "beta": 104.84, "gamma": 98.31}, "sites": [["Fe", "1a", 0, 0, 0], ["Fe", "2i", 0.0922, 0.8137, 0.3633], ["Rh", "2i", 0.2698, 0.4526, 0.0893], ["Ir", "2i", 0.1855, 0.6415, 0.7252], ["Ir", "2i", 0.3521, 0.2669, 0.45], ["Ir", "2i", 0.4576, 0.0917, 0.8144]], "relaxed_in": "r²SCAN", "before_relaxation": {"source": "a calculated one from the Alexandria database", "space_group": "P-1", "cell": {"a": 4.651, "b": 6.039, "c": 6.04, "alpha": 107.51, "beta": 105.12, "gamma": 97.91}, "sites": [["Fe", "1a", 0, 0, 0], ["Fe", "2i", 0.089, 0.8198, 0.366], ["Rh", "2i", 0.2687, 0.4515, 0.0883], ["Ir", "2i", 0.1802, 0.6392, 0.7239], ["Ir", "2i", 0.3576, 0.2651, 0.4506], ["Ir", "2i", 0.454, 0.0891, 0.8136]]}}, "values": {"formation_energy_eV_per_atom": -0.086, "energy_above_hull_meV_per_atom": 48, "cohesive_energy_eV_per_atom": 6.23, "band_gap_eV": 0.0, "states_at_fermi_level_per_eV_per_atom": 0.78, "unenhanced_sommerfeld_coefficient_mJ_per_K2_per_mol_of_atoms": 1.84, "density_g_per_cm3": 16.87, "volume_Å3_per_atom": 13.66, "magnetic_order": "antiferromagnetic", "kind_of_order_is_decided_in_this_method": true, "net_moment_μB_per_formula_unit": 0.0, "formation_energy_with_spin_orbit_eV_per_atom": -0.093, "band_gap_with_spin_orbit_eV": 0.0, "states_at_fermi_level_with_spin_orbit_per_eV_per_atom": 0.79, "dimensions_of_bonding": 3, "is_polar": false, "nearest_neighbours_Å": {"Fe–Ir": 2.63, "Fe–Rh": 2.65, "Ir–Ir": 2.65}, "neighbours": {"Fe1": "8 Ir (2 at 2.63, 2 at 2.68 and 4 at 2.70 Å), 2 Rh at 2.67 Å and 2 Fe at 2.71 Å [cuboctahedron]", "Fe2": "8 Ir at 2.63 to 2.71 Å, 2 Rh at 2.65 and 2.68 Å and 2 Fe at 2.71 and 2.75 Å [cuboctahedron]", "Rh": "3 Fe (1 at 2.65, 1 at 2.67 and 1 at 2.68 Å), 2 Rh at 2.67 and 2.68 Å and 7 Ir at 2.68 to 2.73 Å [cuboctahedron]", "Ir1": "6 Ir at 2.65 to 2.71 Å, 3 Fe (1 at 2.65, 1 at 2.69 and 1 at 2.70 Å) and 3 Rh (1 at 2.69, 1 at 2.70 and 1 at 2.73 Å) [cuboctahedron]", "Ir2": "4 Fe (2 at 2.63, 1 at 2.66 and 1 at 2.70 Å), 6 Ir at 2.65 to 2.76 Å and 2 Rh at 2.70 and 2.73 Å [cuboctahedron]", "Ir3": "5 Fe at 2.64 to 2.71 Å, 5 Ir (1 at 2.66, 3 at 2.68 and 1 at 2.74 Å) and 2 Rh at 2.68 and 2.71 Å [cuboctahedron]"}, "lowest_mixture_of_other_formulas": [{"formula": "FeIr7", "space_group": "Fm-3m", "share_of_atoms": 0.606, "formation_energy_eV_per_atom": -0.071, "structure_is_from": "Alexandria"}, {"formula": "FeRh", "space_group": "Pm-3m", "share_of_atoms": 0.364, "formation_energy_eV_per_atom": -0.235, "structure_is_from": "the Materials Project"}, {"formula": "FeIr", "space_group": "Pm-3m", "share_of_atoms": 0.03, "formation_energy_eV_per_atom": -0.2, "structure_is_by_analogy": true}], "energy_above_that_mixture_meV_per_atom": 48}, "run_times": {"relaxation_and_ground_state": ["The learned potential PET-OMat, first guess at the structure, which DFT may not use (11 atoms): 9 s on 4 vCPUs (AMD EPYC).", "r²SCAN single point (11 atoms, 80 k-points, spin-polarised): 27 s on 4 vCPUs (AMD EPYC).", "r²SCAN single point, 24 runs: from 10 s (11 atoms, 336 k-points, light settings) to 76 s (22 atoms, 180 k-points, spin-polarised, light settings) on 16 vCPUs, summing to 14 min.", "r²SCAN relaxation, 3 runs (spin-polarised, 5 steps): from 30 s (11 atoms, 288 k-points) to 57 s (22 atoms, 144 k-points) on 16 vCPUs (AMD EPYC), summing to 2.3 min.", "r²SCAN single point with band energies, 2 runs (22 atoms, 320 k-points, bands at 233 k-points, spin-polarised): 2.4 to 2.7 min each on 16 vCPUs (AMD EPYC).", "r²SCAN single point with density of states (22 atoms, 75 k-points, 600-point k-mesh for the density of states, spin-polarised): 72 s on 16 vCPUs (AMD EPYC).", "r²SCAN+SOC single point with density of states (22 atoms, 75 k-points, 600-point k-mesh for the density of states): 5.6 min on 16 vCPUs (AMD EPYC).", "Together these used 7.6 vCPU-hours."]}}